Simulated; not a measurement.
{"formula": "Gd2MoO6", "space_group": "C2/c", "property": "refractive index and optical absorption", "method": {"name": "r²SCAN by independent particles, moved to HSE06's gap, without excitons, local fields, phonons or spin–orbit coupling", "program": "dft", "known_error": "We have no test on magnets, and in our tests on 54 other crystals with direct gaps over 1.2 eV, it missed the refractive index measured below the gap by 3% on average."}, "notes": ["In a magnet one shift for all transitions is crude, and those within an ion's own shell, which colour many such crystals, are missing. r²SCAN misplaces the f levels of Gd, so the transitions from or to them are unreliable.", "The onsets share the error of HSE06's gap. In our tests on 25 oxides of early transition metals to which it gave 2 to 4 eV, HSE06 missed the measured gap, mostly an edge of absorption, by 0.4 eV on average, and was usually too wide.", "Coordinates of k are in the reciprocal axes of the conventional cell.", "The remaining notes are on the crystal's structure and ground state.", "The gap in r²SCAN is typically 20 to 30% too narrow, by our tests.", "r²SCAN can choose the wrong magnetic order, or give one to a crystal that really has none."], "caution": "The crystal's structure or ground state is in some doubt; see the notes after the results.", "values": {"refractive_index_at_long_wavelengths": 2.16, "electronic_permittivity": 4.66, "refractive_index_at_589_nm": 2.22, "refractive_index_at_589_nm_by_polarisation": {"along b": 2.17, "along c": 2.23, "perpendicular to the bc plane": 2.27}, "birefringence_at_long_wavelengths": 0.093, "birefringence_at_589_nm": 0.106, "abbe_number": 25, "onset_of_direct_absorption_at_1_per_μm_eV": 3.89, "onset_above_band_gap_eV": 0.43, "onset_of_direct_absorption_at_10_per_μm_eV": 4.34, "direct_absorption_at_589_nm_per_μm": 0, "efficiency_of_an_ideal_solar_cell_0.5_μm_thick_by_direct_absorption_percent": 0.3}, "structure": {"cell": {"a": 16.543, "b": 11.182, "c": 5.421, "beta": 108.27}, "sites": [["Gd", "4e", 0, 0.1097, 0.25], ["Gd", "4e", 0, 0.6349, 0.25], ["Gd", "8f", 0.1689, 0.1166, 0.881], ["Mo", "8f", 0.1544, 0.3588, 0.4395], ["O", "8f", 0.073, 0.2367, 0.5862], ["O", "8f", 0.0808, 0.4668, 0.4848], ["O", "8f", 0.092, 0.0175, 0.0795], ["O", "8f", 0.1063, 0.2794, 0.1385], ["O", "8f", 0.2276, 0.2971, 0.7359], ["O", "8f", 0.2337, 0.4469, 0.3618]], "relaxed_in": "r²SCAN", "starting_structure": "a calculated one from the Materials Project"}, "ground_state": {"method": "r²SCAN", "program": "dft", "energy_above_hull_meV_per_atom": 0, "magnetic_order": "antiferromagnetic", "kind_of_order_is_decided_in_this_method": false}, "notes_on_the_results": {"notes": ["Every transition is moved up by 1.05 eV, which makes the least direct gap 3.47 eV, as in HSE06. That is also its band gap, to within 0.02 eV.", "The transition across r²SCAN's least direct gap, at the zone-boundary point k = (1, 0, 0), is forbidden or nearly so: its Kane energy 2|p|²/m is under 0.01 eV. The first transition at that point whose mean Kane energy is 1 eV or more lies 1.81 eV higher.", "Direct absorption that is under 1 per μm, but can still matter in a thick piece, begins at the least direct gap of 3.47 eV.", "Some polarisation reaches 1 per μm at 3.87 eV, and at 3.96 eV all of them do, a spread of 0.09 eV.", "Up to 10 eV, the mean ε₂, smoothed, has a peak of 5.8 at 9.1 eV.", "The remaining notes are on the crystal's structure and ground state.", "The magnetic order is undecided, since the lowest states are too close to rank with confidence."]}, "run_times": {"this_property": ["HSE06 single point with band energies (36 atoms, 18 k-points, bands at 5 k-points, spin-polarised): 6.8 min on 32 vCPUs (AMD EPYC).", "r²SCAN single point with independent-particle optics, 2 runs (36 atoms, 105 k-points, spin-polarised): 3.7 min (1 k-point for the optics, 167 empty bands) and 38 min (220 empty bands) on 16 vCPUs (AMD EPYC).", "Together these used 15 vCPU-hours."]}}